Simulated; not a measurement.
{"formula": "La4MnOS6", "space_group": "P6_3mc", "property": "Bader charges", "method": {"name": "r²SCAN, with Bader's analysis of the density", "program": "our DFT code", "known_error": "In our tests on over 100 crystals, our DFT code's and VASP's mean charges of an element differed by 0.01 e in the median, and by about 0.3 e at most, in perchlorates, where our DFT code's match a calculation with all the electrons."}, "notes": ["A Bader charge is not an oxidation state: in a salt it's usually smaller, and in an alloy it also counts how the atoms share the space.", "Our own script averages the atoms' charges, and gives any maximum of the density on a bond between two like atoms of a non-metal or metalloid to those atoms.", "The remaining notes are on the crystal's structure and ground state.", "r²SCAN can choose the wrong magnetic order, or give one to a crystal that really has none."], "caution": "The crystal's structure or ground state is in some doubt; see the notes after the results.", "values": {"mean_charges_e": {"La": 1.97, "Mn": 1.2, "O": -1.36, "S": -1.28}, "mean_basin_volumes_Å3": {"La": 20.2, "Mn": 12.1, "O": 13.3, "S": 27.1}}, "structure": {"cell": {"a": 9.518, "c": 6.855}, "sites": [["La", "2b", "1/3", "2/3", 0], ["La", "6c", 0.1976, 0.8024, 0.4673], ["Mn", "2a", 0, 0, 0.28], ["O", "2b", "1/3", "2/3", 0.3459], ["S", "6c", 0.1231, 0.8769, 0.0681], ["S", "6c", 0.4694, 0.5306, 0.7454]], "relaxed_in": "r²SCAN", "starting_structure": "a measured one from the Crystallography Open Database"}, "ground_state": {"method": "r²SCAN", "program": "our DFT code", "energy_above_hull_meV_per_atom": 15, "magnetic_order": "antiferromagnetic"}, "notes_on_the_results": {"notes": ["The remaining notes are on the crystal's structure and ground state.", "Without a U, the gap in r²SCAN of a compound with moments on an open d shell can be several times too narrow."]}, "run_times": {"this_property": ["Our DFT code, r²SCAN single point with Bader charges (24 atoms, 96 k-points, spin-polarised): 62 s on 16 vCPUs (Intel Xeon)."]}}